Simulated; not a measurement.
{"fragment": "CH3CH(CH3)N", "formula": "C3H7N", "face": "NiAl(110)", "about": "Part of a network of reactions for the thermal atomic layer deposition of NiAl on itself. The slab was cut from the crystal at rev-vdW-DF2's lattice (a = 2.881 Å), and is 6.2 Å thick, with its lowest 50% of atoms held and Al and Ni outermost. In rev-vdW-DF2 it had the lowest surface energy of 8 endings of 5 low-index faces that aren't polar, each in its smallest cell, at chemical potentials midway between those of the film's equilibria with its two neighbouring solids. In rev-vdW-DF2's tests of this slab with Cl, CO and an adatom, a finer k-mesh than the energies' moved an energy of adsorption by up to 0.02 eV (1.2%), a wider cell (where the site was the same) by 0.01 eV (1.1%), and more held layers by 0.04 eV (2.9%), where the percentages are of those energies' mean size.", "method": "Plane-wave PAW DFT. rev-vdW-DF2 made the structures and vibrations, from starts that learned potentials proposed, and r²SCAN+rVV10, optB88-vdW and RPBE are single points on those structures. optB88-vdW is close kin to rev-vdW-DF2, so their agreement shows little, and RPBE has no dispersion, so it binds large fragments too weakly. A star marks what is adsorbed. Each fragment is alone in its cell on a clean face, where a film that grows is crowded and rough. Energies are electronic, with no zero-point energy unless they say so. The slab is Al32Ni32, with its lowest 32 atoms held, in a cell of 0.94 nm² by 22.5 Å, with a dipole correction. Its k-mesh is 2×2 shifted for structures and 3×3 for energies, which are extrapolated from a Gaussian smearing of 0.2 eV. Each energy had a search for lower electronic states. rev-vdW-DF2's also tested for a magnet, and the other methods have spin only where it found one. Free molecules and solids were relaxed in rev-vdW-DF2 too, in cells and meshes of their own, and each method has one cutoff for them and the slab. Atoms count as bonded within 1.22 times the sum of their covalent radii plus 0.1 Å, and hollows of different stacking aren't told apart. Wavenumbers are with the slab held still, so by the reduced mass the stretch of a bond to one of its atoms is too low, by up to about half where that atom is much the lighter.", "search": "The learned potential PET-MAD relaxed 112 starts, which were made by docking it at random sites. It then tried 64 changes to the lowest. Another learned potential relaxed 144 more starts. DFT relaxed 5 of the proposed structures.", "known_errors": ["Against 9 binding energies of H, O and small molecules on Ru, Rh and Ir, derived from measurements, the mean absolute error was 0.33 eV (29% of the mean size) in rev-vdW-DF2, 0.49 (43%) in r²SCAN+rVV10, 0.33 (29%) in optB88-vdW and 0.29 (25%) in RPBE. In rev-vdW-DF2, all of them were too strong. RPBE's error is mostly that of NH₃ and two alkanes, which it binds too weakly or not at all. In rev-vdW-DF2, 7 differences between them of over 0.2 eV (0.61 on average) were 25% off, and 100% had the right sign. So rev-vdW-DF2 missed our pass mark (0.2 eV and 25%, with differences under 50% off and 85% right in sign). Trends between faces are barely tested. No measured case had a halogen, a precursor or a large ligand, or was on Mo or a compound.", "A random 75 early fragments were searched again, about three times as hard and from another seed. In rev-vdW-DF2 that found a state over 0.1 eV lower (3% of a mean formation energy) in 6 of them, by at most 0.8 eV. The larger ones among them had had about 50 to 65 starts on PET-MAD, where later ones have 112."], "first_starts_that_became_something_else_on_PET-MAD": {"CH3CHNCH3*": 5, "CH3C(CH3)N* + H*": 2}, "formation_energy_eV": {"reaction": "3 CH4(g) + NH3(g) → CH3CH(CH3)N* + 4 H2(g)", "rev-vdW-DF2": 1.47, "r²SCAN+rVV10": 1.69, "optB88-vdW": 1.32, "RPBE": 2.86, "range": "1.54 eV, 84% of their mean size (0.37 eV without RPBE)", "signs": "agree"}, "in_rev-vdW-DF2": {"bonded": "N to 2 Al and 1 Ni", "bonds_to_the_slab_Å": {"N11–Al(s)": [1.91, 1.91], "N11–Ni(s)": [1.99]}, "own_bonds_Å": {"C1–C5": 1.53, "C5–C7": 1.53, "C5–N11": 1.48}, "bader_charge_e": -1.33, "bader_charges_e": {"C1": 0.02, "C5": 0.35, "C7": 0.02, "N11": -1.66}, "work_function_eV": {"clean": 4.89, "with_it": 4.39}, "d_band_centre_of_the_bonded_atoms_when_clean_eV": -1.53, "largest_move_of_a_slab_atom_Å": 0.15, "wavenumbers_cm-1": "32 77 88 208 237 242 265 378 412 522 578 826 898 922 952 1097 1106 1138 1287 1310 1342 1361 1419 1425 1437 1442 2881 2919 2928 2984 2993 3004 3010", "poses_and_their_eV_above_it_on_the_structures_mesh": [["N to 2 Al and 1 Ni", 0.0], ["N to 1 Al and 2 Ni", 0.32], ["N to 2 Al and 2 Ni", 0.36]], "structure_Å": "C1 0.00 0.00 3.13; H2 -0.17 0.02 4.22; H3 1.02 0.37 2.93; H4 -0.71 0.70 2.66; C5 -0.17 -1.41 2.58; H6 -1.21 -1.75 2.80; C7 0.79 -2.39 3.26; H8 1.84 -2.10 3.05; H9 0.65 -3.41 2.90; H10 0.64 -2.38 4.35; N11 0.01 -1.47 1.11; Al(s) 1.37 -0.65 0.05; Al(s) -0.31 -3.01 0.03; Ni(s) -1.25 -0.56 -0.13"}, "run_times": ["a search for a fragment's poses with the learned potential PET-MAD (75 atoms): 316 s on 16 vCPUs (AMD EPYC).", "relaxations with a learned potential, and not DFT (75 atoms): 25 s on one shared H100.", "rev-vdW-DF2 relaxation of a slab, 6 runs (64 to 75 atoms): 23 to 146 s each on 16 vCPUs (AMD EPYC).", "rev-vdW-DF2 single point on a slab, with a search for lower electronic states, 3 runs (64 to 75 atoms): 11 to 207 s each on 16 vCPUs (AMD EPYC).", "r²SCAN+rVV10 single point on a slab, with a search for lower electronic states, 2 runs (64 to 75 atoms): 71 to 125 s each on 16 vCPUs (AMD EPYC).", "optB88-vdW single point on a slab, with a search for lower electronic states, 2 runs (64 to 75 atoms): 18 to 39 s each on 16 vCPUs (AMD EPYC).", "RPBE single point on a slab, with a search for lower electronic states, 2 runs (64 to 75 atoms): 17 to 44 s each on 16 vCPUs (AMD EPYC).", "rev-vdW-DF2 force constants of an adsorbate by finite differences in the DFT code, 2 runs (75 atoms): 451 to 583 s each on 16 vCPUs (AMD EPYC)."]}